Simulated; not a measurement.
{"fragment": "MoO", "formula": "MoO", "covered_by": "C*, 8 in the cell, or 7.1 a nm²", "face": "Mo(110)", "about": "Part of a network of reactions for the thermal atomic layer deposition of Mo on itself. The slab was cut from the crystal at rev-vdW-DF2's lattice (a = 3.149 Å), and is 6.7 Å thick, with its lowest 50% of atoms held. In rev-vdW-DF2's tests of this slab with Cl, CO and an adatom, a finer k-mesh than the energies' moved an energy of adsorption by up to 0.03 eV (1.5%), a wider cell (where the site was the same) by 0.02 eV (0.8%), and more held layers by 0.02 eV (0.9%), where the percentages are of those energies' mean size. ", "method": "Plane-wave PAW DFT in our DFT code. rev-vdW-DF2 made the structures and vibrations, from starts that learned potentials proposed, and r²SCAN+rVV10, optB88-vdW and RPBE are single points on those structures. optB88-vdW is close kin to rev-vdW-DF2, so their agreement shows little. RPBE has no dispersion, so it binds large fragments too weakly, to the slab and to each other. A star marks what is adsorbed. Energies are electronic, with no zero-point energy unless they say so. PET-MAD ran with D3 dispersion. The slab is Mo64, with its lowest 32 atoms held, in a cell of 1.12 nm² by 22.5 Å, with a dipole correction. Its k-mesh is 2×2 shifted for structures and 3×3 for energies, which are extrapolated from a Gaussian smearing of 0.2 eV. Each energy had a search for lower electronic states. rev-vdW-DF2's also tested for a magnet, and the other methods have spin only where it found one. In a bond or a structure the slab's atoms are marked (s) and the layer's (l), and z is from the slab's highest atom under the layer alone. Atoms count as bonded within 1.22 times the sum of their covalent radii plus 0.1 Å, and hollows of different stacking aren't told apart. Wavenumbers are with the slab held still, so by the reduced mass the stretch of a bond to one of its atoms is too low, by up to about half where that atom is much the lighter. The layer is held still too, so the stretch of a heavy atom's bond to one of its light atoms can be several times too low. The layer's copies are spectators, and whatever the equation names is added to them. Every structure has that same count, which stay whole on the slab but are arranged anew, and its energy is taken against the layer alone, as its own search arranged it, which needn't be the lowest way. What is added can squeeze the spectators into the rest of a small cell, which can cost more than on a wide face at this coverage. Only a metal atom that is added, bare or in a complex, may bond to spectators, and not if one of its ligands is their like. Any other bond to one counts as another species, and so as another step. Whether such a layer would form, or last at a process's temperature, isn't tested here.", "the_layer_alone_in_rev-vdW-DF2": {"copies_by_their_bonds": {"C to 4 Mo": 4, "C to 5 Mo": 3, "C to 3 Mo": 1}, "it_rebuilds_the_face": "It moves atoms of the slab by up to about 1.6 Å."}, "known_errors": ["Against 9 binding energies of H, O and small molecules on Ru, Rh and Ir, derived from measurements, the mean absolute error was 0.33 eV (29% of the mean size) in rev-vdW-DF2, 0.49 (43%) in r²SCAN+rVV10, 0.33 (29%) in optB88-vdW and 0.29 (25%) in RPBE. In rev-vdW-DF2, all of them were too strong. RPBE's error is mostly that of NH₃ and two alkanes, which it binds too weakly or not at all. In rev-vdW-DF2, 7 differences between them of over 0.2 eV (0.61 on average) were 25% off, and 100% had the right sign. So rev-vdW-DF2 missed our pass mark (0.2 eV and 25%, with differences under 50% off and 85% right in sign). Trends between faces are barely tested. No measured case had a halogen, a precursor or a large ligand, or was on Mo or a compound.", "In all 26 whole reactions that were checked against tabulated enthalpies (of metal halides, carbonyls and RuO₄), all four methods put the way from the gaseous precursor to the film too far uphill, by a mean 1.6 to 1.9 eV a molecule (47% to 57% of the mean size). Their spread doesn't show this error, and how it's shared among the steps is unknown.", "That check is of clean faces. Among spectators only two values were checked, water's binding among O on Ru and CO's barrier to burning among O on Rh (with 0.44 of a layer, against the measured 0.5), and the mean absolute error was 0.18 eV (20% of the mean size) in rev-vdW-DF2, 0.33 (37%) in r²SCAN+rVV10, 0.18 (21%) in optB88-vdW and 0.27 (30%) in RPBE. These are too few for a pass.", "A lower arrangement may exist. A fragment that is no step's reactant has seldom had such a start.", "Of 161 random states and tops on covered faces, a search twice as long from another seed found one lower by over 0.1 eV for 29 (18%), by 1.12 eV at most, and only a higher one for 25. It found one for 1 of the 2 that had none.", "In 14 random cases with no spin in the narrower cells, VASP's r²SCAN+rVV10 gave the saddles' heights over their two ends within 0.008 eV of this program's on average (1.0% of their mean size), and 0.04 eV at worst."], "search": "The learned potential PET-MAD relaxed 56 starts, and then 48 changes to the lowest. Some were set aside, as one of the slab's atoms left its site (3 starts); two spectators came within bonding distance (3 starts). Another learned potential relaxed the lowest again. DFT relaxed 3 of the proposed structures. The given state is from one that was taken from the path of a step.", "reaction": "Mo(solid) + H2O(g) → MoO* + H2(g)", "its_energy_eV": {"covered": {"rev-vdW-DF2": -2.26, "r²SCAN+rVV10": -2.13, "optB88-vdW": -2.28, "RPBE": -1.75, "range": "0.53 eV, 25% of their mean size (0.15 eV without RPBE)", "signs": "agree"}, "clean": {"rev-vdW-DF2": -0.24, "r²SCAN+rVV10": -0.28, "optB88-vdW": -0.41, "RPBE": 0.12}}, "rise_from_the_clean_face_eV": {"rev-vdW-DF2": -2.01, "r²SCAN+rVV10": -1.85, "optB88-vdW": -1.87, "RPBE": -1.87, "range": "0.16 eV, 8% of their mean size (0.16 eV without RPBE)", "signs": "agree"}, "in_rev-vdW-DF2": {"bonded": "Mo to 4 Mo; O to 2 Mo; Mo to a spectator's C (×2)", "bonded_on_the_clean_face": "Mo to 4 Mo; O to 3 Mo", "bonds_to_the_slab_Å": {"Mo1–Mo(s)": [2.62, 2.82, 2.9, 3.3], "O2–Mo(s)": [2.01, 2.21]}, "own_bonds_Å": {"Mo1–O2": 1.97}, "bader_charge_e": 0.11, "bader_charges_e": {"Mo1": 1.2, "O2": -1.09}, "work_function_eV": {"the_layer_alone": 5.01, "with_it": 4.39}, "wavenumbers_cm-1": "161 213 258 284 478 535", "to_the_nearest_spectators_Å": ["Mo1–C(l) 1.92", "Mo1–C(l) 1.93", "Mo1–C(l) 3.89"], "structure_Å": "Mo1 0.00 0.00 1.06; O2 1.27 -1.50 1.14; Mo(s) 0.26 -1.84 -0.79; Mo(s) -1.37 0.89 -1.23; Mo(s) 2.91 -1.16 0.02; Mo(s) 1.60 0.60 -1.29; C(l) 0.23 1.63 0.06; C(l) -1.55 -0.68 0.13; C(l) 1.92 -1.50 -1.98"}, "notes_on_the_results": {"doubts": ["MoO*, with the layer, moves an atom of the slab by about 1.66 Å, so it doesn't simply lie on the face as that was cut."]}, "run_times": ["a search for a fragment's layers with the learned potential PET-MAD (82 atoms): 2,179 s on 16 vCPUs (AMD EPYC).", "anneals by molecular dynamics, and relaxations with a learned potential, and not DFT (72 atoms): 104 s on one shared H100.", "relaxations with a learned potential, and not DFT, 2 runs (72 to 74 atoms): 1 to 2 s each on one shared H100.", "rev-vdW-DF2 relaxation of a slab in our DFT code, 8 runs (72 to 74 atoms): 50 to 130 s each on 16 vCPUs (AMD EPYC, Intel Xeon).", "rev-vdW-DF2 single point on a slab in our DFT code, with a search for lower electronic states, 3 runs (72 to 74 atoms): 27 to 599 s each on 16 vCPUs (AMD EPYC, Intel Xeon).", "a search for a fragment's poses with the learned potential PET-MAD (66 atoms): 98 s on 16 vCPUs (AMD EPYC).", "a search for a fragment's poses among spectators with the learned potential PET-MAD (74 atoms): 562 s on 16 vCPUs (AMD EPYC).", "r²SCAN+rVV10 single point on a slab in our DFT code, with a search for lower electronic states, 2 runs (72 to 74 atoms): 113 to 175 s each on 16 vCPUs (AMD EPYC).", "optB88-vdW single point on a slab in our DFT code, with a search for lower electronic states, 2 runs (72 to 74 atoms): 35 to 44 s each on 16 vCPUs (AMD EPYC).", "RPBE single point on a slab in our DFT code, with a search for lower electronic states, 2 runs (72 to 74 atoms): 35 to 135 s each on 16 vCPUs (AMD EPYC, Intel Xeon).", "rev-vdW-DF2 force constants of an adsorbate by finite differences in our DFT code (74 atoms): 184 s on 16 vCPUs (AMD EPYC)."]}